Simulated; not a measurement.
{"material": "amorphous C₇₂Si₂₈ at 2.176 g/cm³", "nominal_atomic_percent": {"C": 72.0, "Si": 28.0}, "how_its_cells_were_made": "Learned potentials (NEPs) cooled 6 melts of about 100 atoms (starting temperature 3700 to 4000 K) at 8.4 to 140 K/ps, at the stated density. Of several coolings of each, the amorphous one of lowest energy was annealed by the learned potential PET-MAD. The amorphous ones were 4 from NEP89. VASP, in r²SCAN+rVV10 without spin, then relaxed each glass's atoms at 0 K. Springs hindered gas molecules from forming while it was hot. The density is an input. So fast a quench leaves far more dangling bonds than a real film has, and the composition may really crystallise or unmix.", "cell": "Number 3 of 4. One cell's values scatter about the glass's.", "atoms_in_the_cell": {"C": 72, "Si": 28}, "structure": {"method": "A learned potential's quench, last relaxed in r²SCAN+rVV10 by our DFT code.", "cubic_cell_side_angstrom": 10.801, "positions_angstrom": {"C": [[3.53, 8.62, 4.69], [0.73, 2.05, 6.16], [10.34, 9.54, 0.35], [9.7, 1.58, 3.52], [8.82, 1.41, 0.72], [4.62, 9.06, 0.63], [1.48, 5.79, 0.02], [5.96, 3.26, 6.6], [2.64, 3.76, 3.33], [9.73, 7.13, 1.12], [8.02, 9.67, 2.34], [4.05, 0.37, 2.77], [6.23, 8.75, 3.98], [6.78, 8.23, 9.23], [7.29, 0.8, 6.56], [9.39, 8.2, 6.52], [6.52, 6.35, 5.28], [5.93, 7.58, 4.73], [6.09, 7.31, 10.08], [7.88, 6.18, 6.06], [8.87, 7.24, 5.57], [3.98, 2.97, 9.79], [10.24, 0.41, 3.05], [1.02, 3.66, 3.34], [3.3, 7.61, 1.82], [4.93, 2.66, 8.8], [3.9, 3.69, 6.62], [0.49, 9.57, 7.2], [1.46, 3.06, 7.04], [10.56, 2.54, 8.77], [5.3, 10.34, 0.65], [5.17, 4.21, 5.98], [2.56, 3.86, 6.41], [10.69, 8.73, 6.27], [2.06, 6.85, 10.17], [1.85, 9.09, 8.96], [4.44, 3.19, 0.28], [5.16, 7.78, 0.34], [9.04, 9.76, 8.3], [9.41, 7.34, 4.31], [5.9, 3.12, 0.5], [4.45, 7.44, 4.88], [8.39, 1.6, 6.75], [7.54, 7.77, 8.1], [3.41, 8.93, 1.39], [7.49, 4.1, 8.53], [7.47, 6.44, 7.61], [6.38, 10.47, 10.57], [6.46, 5.95, 9.87], [5.41, 5.46, 5.4], [1.03, 3.14, 8.38], [1.91, 9.43, 7.57], [4.74, 5.55, 1.43], [1.42, 6.46, 4.35], [6.15, 0.26, 6.39], [8.12, 10.3, 9.16], [10.09, 8.33, 0.73], [7.13, 5.48, 8.63], [8.64, 8.58, 7.62], [1.93, 4.43, 0.43], [8.58, 4.73, 5.82], [9.87, 4.14, 0.68], [10.39, 10.35, 8.11], [4.16, 6.11, 5.11], [2.24, 7.96, 9.62], [5.0, 10.52, 5.94], [4.84, 2.89, 7.45], [5.06, 0.5, 1.67], [4.41, 6.87, 1.2], [7.28, 9.16, 3.19], [9.7, 4.43, 5.09], [6.96, 9.59, 9.61]], "Si": [[0.09, 5.28, 3.84], [2.51, 10.47, 1.95], [7.65, 0.94, 10.19], [5.92, 2.11, 2.1], [8.32, 4.49, 1.78], [9.23, 6.38, 2.75], [7.79, 3.36, 6.86], [6.62, 2.82, 9.55], [2.18, 3.16, 9.83], [10.11, 1.36, 7.39], [1.49, 1.27, 0.26], [4.74, 9.94, 4.11], [2.65, 5.06, 4.89], [0.68, 3.48, 1.5], [0.94, 10.28, 3.68], [10.5, 5.78, 0.19], [2.62, 7.56, 3.49], [9.97, 2.53, 10.52], [8.28, 2.24, 2.39], [10.61, 2.77, 4.66], [0.34, 8.05, 4.64], [0.58, 10.26, 9.79], [6.29, 4.93, 0.63], [3.66, 2.07, 3.71], [9.35, 10.61, 1.52], [3.45, 4.24, 1.57], [2.09, 0.91, 5.26], [3.24, 9.8, 6.24]]}}, "density": {"method": "It's an input.", "g_per_cm3": 2.18}, "pressure": {"method": "The static pressure at that density, in r²SCAN+rVV10 by our DFT code.", "known_error": "It was within 1.5 GPa of VASP's in 19 films. It depends on the quench, and isn't a prediction of a deposited film's stress.", "gpa": -2.7}, "thermal_conductivity": {"method": "Calculated by the harmonic theory of Allen and Feldman, in r²SCAN+rVV10 without spin, by our plane-wave PAW DFT code. That relaxed the cell's atoms again at its volume, to 0.003 eV/Å, and found its force constants by perturbation theory, at 500 eV and the k-point (¼, ¼, ¼). They were interpolated to 4×4×4 wavevectors. The long-ranged forces of the Born charges are left out in this cell, where the filled and empty levels at that k-point, which may be a defect's, lie within 0.5 eV, and the levels there are smeared by 0.05 eV. A mode's diffusivity sums its couplings to the others by the heat flux, and we gave that sum's delta function a Gaussian's standard deviation of 1.9 meV, which is four spacings of the lower half of the modes. The modes have Bose–Einstein statistics, and the structure is frozen at every temperature. Anharmonicity, the long free paths of sound waves, any electrons' heat and a film's interfaces are left out.", "known_error": "It failed its check, and can read far too low. For 17 films of silicon nitride, silicon and carbon at room temperature, it gave a median 0.7 of the measured value, and 0.4 to 1.0 for eight in ten. It told them apart no better than one constant does. Hydrogenated silicon came out at a third of the measured value, and a bulk diamond-like carbon at under a tenth. Three carbon films read 0.8 to 1.5 at room temperature, and 0.4 to 0.9 at 100 K.", "cautions": ["Some of these results are doubtful; see the notes after them."], "at_300_k_w_per_m_k": 0.984, "along_x_y_and_z_at_300_k_w_per_m_k": [1.02, 1.03, 0.898], "by_temperature_w_per_m_k": {"100 K": 0.411, "150 K": 0.636, "200 K": 0.796, "250 K": 0.907, "300 K": 0.984, "400 K": 1.08, "500 K": 1.13, "600 K": 1.17}, "notes_on_the_results": {"cautions": ["In this cell, halving or doubling the Gaussian changes the value at 100 K by 11%."]}}, "notes_on_the_results": {"remarks": ["2 of the 6 melts ended with crystallites or stacked layers, and are left out."]}, "run_times": ["r²SCAN+rVV10 relaxation, perturbation theory and Allen–Feldman sums in our DFT code (100 atoms): 454 s on 16 vCPUs (AMD EPYC)."]}